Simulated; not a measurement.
{"formula": "Li3PaSe4", "space_group": "P2/c", "property": "band gap under pressure", "method": {"name": "r²SCAN, from cells of slightly less and more volume with the shape and atoms relaxed, at 0 K", "program": "dft", "known_error": "In our tests of r²SCAN on nine mostly stiff crystals without moments, the gap's dE/d ln V was on average 1.0 eV from the measured one and its dE/dP 7 meV per GPa, though a soft crystal's error per GPa can be many times that."}, "notes": ["The slopes leave out spin–orbit coupling, which can change them.", "The remaining notes are on the crystal's structure and ground state.", "Few compounds of Pa have been made, so a missing competing phase is likelier than usual.", "The gap in r²SCAN is typically 20 to 30% too narrow, by our tests.", "With spin–orbit coupling a gap in r²SCAN is usually too narrow, so it needn't be nearer the real one than the gap without."], "caution": "Some of these results are doubtful; see the notes after them.", "values": {"gap_slope_with_pressure_meV_per_GPa": -5.8, "gap_slope_with_log_volume_eV": 0.2, "least_direct_gap_slope_with_log_volume_eV": 0.61, "hydrostatic_bulk_modulus_GPa": 34.5}, "structure": {"cell": {"a": 6.823, "b": 7.975, "c": 6.961, "beta": 110.09}, "sites": [["Li", "2e", 0, 0.1043, 0.25], ["Li", "2e", 0, 0.6425, 0.25], ["Li", "2f", 0.5, 0.8845, 0.25], ["Pa", "2f", 0.5, 0.3545, 0.25], ["Se", "4g", 0.2454, 0.1246, 0.0071], ["Se", "4g", 0.2581, 0.3856, 0.4997]], "relaxed_in": "r²SCAN", "starting_structure": "a calculated one from the Alexandria database"}, "ground_state": {"method": "r²SCAN", "program": "dft", "energy_above_hull_meV_per_atom": 0, "band_gap_eV": 1.57, "band_gap_with_spin_orbit_eV": 1.41, "magnetic_order": "none"}, "notes_on_the_results": {"notes": ["With 2% less and more volume (steps of 0.02 in ln V), and the shape and atoms relaxed, the pressure changes by +0.72 and −0.66 GPa, which is a bulk modulus of 34.5 GPa. Each 1% of volume changes a by 0.36%, b by 0.38% and c by 0.26%, and the angles too.", "The r²SCAN gap changes by −4 meV when squeezed and by +4 meV when stretched, so dE/d ln V is 0.20 eV and dE/dP is −5.8 meV per GPa.", "The least direct gap changes by −12 meV when squeezed and by +12 meV when stretched, so its dE/d ln V is 0.61 eV and its dE/dP is −17.6 meV per GPa.", "A slope of under 1 eV in the volume is within the method's error, so even its sign is unsure."]}, "run_times": {"this_property": ["r²SCAN relaxation in a fixed cell, 7 runs (16 atoms, 120 k-points): from 9 s (1 step) to 95 s (5 steps) on 16 vCPUs, summing to 4.1 min.", "r²SCAN single point with band energies, 3 runs (16 atoms, 36 k-points, bands at 59 k-points): 13 to 35 s each on 16 vCPUs (Intel Xeon), summing to 67 s.", "Together these used 83 vCPU-minutes."]}}